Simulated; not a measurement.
{"formula": "BiAlO3", "space_group": "P4mm", "property": "Bader charges", "method": {"name": "r²SCAN, with Bader's analysis of the density", "program": "our DFT code", "known_error": "In our tests on over 100 crystals, our DFT code's and VASP's mean charges of an element differed by 0.01 e in the median, and by about 0.3 e at most, in perchlorates, where our DFT code's match a calculation with all the electrons."}, "notes": ["A Bader charge is not an oxidation state: in a salt it's usually smaller, and in an alloy it also counts how the atoms share the space.", "Our own script averages the atoms' charges, and gives any maximum of the density on a bond between two like atoms of a non-metal or metalloid to those atoms.", "The values leave out spin–orbit coupling.", "The remaining notes are on the crystal's structure and ground state.", "With spin–orbit coupling a gap in r²SCAN is usually too narrow, so it needn't be nearer the real one than the gap without."], "caution": "The crystal's structure or ground state is in some doubt; see the notes after the results.", "values": {"mean_charges_e": {"Bi": 1.96, "Al": 2.58, "O": -1.51}, "mean_basin_volumes_Å3": {"Bi": 17.2, "Al": 3.4, "O": 12.8}}, "structure": {"cell": {"a": 3.624, "c": 4.497}, "sites": [["Bi", "1a", 0, 0, 0], ["Al", "1b", 0.5, 0.5, 0.4384], ["O", "1b", 0.5, 0.5, 0.8315], ["O", "2c", 0.5, 0, 0.3231]], "relaxed_in": "r²SCAN", "starting_structure": "a calculated one from the Open Quantum Materials Database"}, "ground_state": {"method": "r²SCAN", "program": "our DFT code", "energy_above_hull_meV_per_atom": 54, "magnetic_order": "none"}, "notes_on_the_results": {"notes": ["The remaining notes are on the crystal's structure and ground state.", "Another structure of this formula, one built by analogy with a form of BiGaO₃, in space group Pcca, lies 8 meV per atom below the crystal.", "Without spin–orbit coupling, a wide gap in r²SCAN of an oxide of Bi is typically within about 10% of the measured edge of absorption."]}, "run_times": {"this_property": ["Our DFT code, r²SCAN single point with Bader charges (5 atoms, 600 k-points): 7 s on 4 vCPUs (AMD EPYC)."]}}